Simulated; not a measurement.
{"formula": "Ag3Sc(AsO4)2", "space_group": "C2/m", "property": "spin–orbit splittings at the band edges", "method": {"name": "r²SCAN with spin–orbit coupling", "program": "dft", "known_error": "In our tests on 11 semiconductors with no atom heavier than tellurium, r²SCAN's split-off energies were typically 5% under the measured ones (in Carrier and Wei, arXiv:cond-mat/0403409), while its gaps are usually too narrow, and its spin splittings have had only one test against measurement (Sakano et al., arXiv:1205.3005)."}, "notes": ["The bands, and so the gap, were made self-consistent with spin–orbit coupling, with no atom moved.", "The crystal has an inversion, which with time reversal keeps every level twofold, so no band's spins are split.", "Coordinates of k are in the reciprocal axes of the conventional cell.", "The remaining notes are on the crystal's structure and ground state.", "r²SCAN puts Cu's and Ag's filled d levels too high, so such a compound's gap is typically 0.8 to 1.5 eV too narrow, and can close."], "structure": {"cell": {"a": 9.068, "b": 5.736, "c": 7.207, "beta": 94.28}, "sites": [["Ag", "2a", 0, 0, 0], ["Ag", "4i", 0.3265, 0, 0.8006], ["Sc", "2c", 0, 0, 0.5], ["As", "4i", 0.3407, 0, 0.2904], ["O", "4i", 0.2281, 0, 0.4659], ["O", "4i", 0.2403, 0, 0.0852], ["O", "8j", 0.0442, 0.2647, 0.7003]], "relaxed_in": "r²SCAN", "starting_structure": "a calculated one, made by putting other elements into a structure from the Materials Project or the Crystallography Open Database and relaxing it with the learned potential PET-OMat"}, "values": {"r²SCAN_gap_without_the_coupling_eV": 1.43, "r²SCAN_gap_with_the_coupling_eV": 1.4, "valence_top_at": "near k = (0.5, 0.49, −0.5)", "conduction_bottom_at": "Γ", "valence_spin_splitting_meV": 0, "valence_spin_splitting_coefficient_α_eV_Å": 0, "conduction_spin_splitting_meV": 0, "conduction_spin_splitting_coefficient_α_eV_Å": 0}, "ground_state": {"method": "r²SCAN", "program": "dft", "energy_above_hull_meV_per_atom": 17, "magnetic_order": "none"}, "notes_on_the_results": {"notes": ["Without the coupling, neither edge is a threefold level that lies clear of the other bands, so no split-off energy is given."]}, "run_times": {"this_property": ["r²SCAN+SOC single point with band energies (14 atoms, 48 k-points, with a search for the band edges over many further k-points): 11 s on 16 vCPUs (AMD EPYC)."]}}